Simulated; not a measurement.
{"formula": "Sr2SbO2Se2", "space_group": "C2/m", "property": "Mössbauer parameters", "of": {"nucleus": "121Sb"}, "method": {"name": "r²SCAN", "program": "dft", "known_error": "In our tests its isomer shifts missed 16 measured ones by 0.5 mm/s on average, and its quadrupole couplings missed 83 measured ones of various elements, three of them Sb's, by 10% in the median."}, "notes": ["The parameters are for atoms at rest. Velocities are for the γ ray of 37.13 keV. The coupling is eQVzz, for the ground level's tabulated quadrupole moment Q of −543 mb (Stone, IAEA, INDC(NDS)-0833, 2021).", "The isomer shift is against InSb, from the density at the nucleus by a straight line that is fitted to the measured shifts of 16 sites. In our tests that line put InSb itself at +0.47 mm/s, and not at zero. How well it ranks similar crystals hasn't been tested.", "Spin–orbit coupling is left out, which can move the gradients at and beside Sb. In our tests it moved some heavy elements' by next to nothing, and Bi's in Bi₂Se₃ by over half."], "values": {"sites": {"Sb": {"isomer_shift_mm_per_s": -2.88, "quadrupole_coupling_mm_per_s": 5.54, "Vzz_1e21_V_per_m2": -12.6, "asymmetry": 0.26, "Vzz_axis": "towards a neighbouring O"}}}, "structure": {"cell": {"a": 12.439, "b": 3.927, "c": 7.376, "beta": 120.74}, "sites": [["Sr", "4i", 0.1944, 0, 0.7472], ["Sb", "2a", 0, 0, 0], ["O", "4i", 0.184, 0, 0.0743], ["Se", "4i", 0.4482, 0, 0.6917]], "relaxed_in": "r²SCAN", "starting_structure": "a calculated one from the Alexandria database"}, "ground_state": {"method": "r²SCAN", "program": "dft", "energy_above_hull_meV_per_atom": 138, "magnetic_order": "none"}, "notes_on_the_results": {"notes": ["By Löwdin's projections, Sb's valence shell holds 1.59 s and 2.11 p electrons, of which the p orbital along the axis of Vzz holds 0.61 electrons, and the two across it 0.75 each on average. These counts move charge from anions to cations, so they compare only between sites with like neighbours, and to about 0.03 electron. In our tests an imbalance of under 0.2 electron followed the gradient poorly. In a few test crystals an s electron was worth about −19 mm/s of shift, and a p electron +1."]}, "run_times": {"this_property": ["r²SCAN single point with electric field gradients, 2 runs (7 atoms): 17 s (1,280 k-points) and 29 s (2,673 k-points) on 16 vCPUs (AMD EPYC).", "r²SCAN single point (7 atoms, 640 k-points): 12 s on 16 vCPUs (AMD EPYC).", "Together these used 15 vCPU-minutes."]}}